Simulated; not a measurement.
{"formula": "V6Mn2Al", "space_group": "C2/m", "property": "relaxed structure and formation energy", "method": {"name": "r²SCAN", "program": "dft", "known_error": "On magnetic metals in our tests, it missed measured formation enthalpies by 0.08 eV per atom and volumes by 2% on average. Its competing phases and elements may have used any of our builds. Put on one zero, their energies agreed within 0.13 meV per atom in nine of ten, but about one magnetic run in fifty ended in another state."}, "notes": ["A learned potential took the relaxation's first steps, and DFT finished it. No distortion of lower symmetry was looked for, except any that an order of spins or orbitals brings, so the crystal may be unstable against one.", "The hull is built from a list of measured and predicted phases of these elements, in the same method. Most of those were relaxed by a learned potential and then loosely by DFT, which in a few left the potential's cell as it was.", "In our tests the cohesive energies of 22 transition metals missed by 0.4 eV per atom on average, and a compound carries its elements' errors in proportion.", "The states at the Fermi level are averaged over about 0.1 eV.", "A label such as V1 counts that element's sites, in the structure's order.", "The formation energy is relative to bcc V, antiferromagnetic δ-Mn (lower in r²SCAN than its usual form) and fcc Al.", "Our list of phases has no other structure of this formula, so none was compared.", "r²SCAN can give a metal moments that are too large, or that the real one lacks, and can choose the wrong order."], "values": {"formation_energy_eV_per_atom": -0.145, "energy_above_hull_meV_per_atom": 77, "cohesive_energy_eV_per_atom": 4.38, "band_gap_eV": 0.0, "states_at_fermi_level_per_eV_per_atom": 0.9, "unenhanced_sommerfeld_coefficient_mJ_per_K2_per_mol_of_atoms": 2.13, "density_g_per_cm3": 6.15, "volume_Å3_per_atom": 13.27, "magnetic_order": "antiferromagnetic", "kind_of_order_is_decided_in_this_method": true, "net_moment_μB_per_formula_unit": 0.0, "dimensions_of_bonding": 3, "is_polar": false, "nearest_neighbours_Å": {"V–Mn": 2.53, "V–V": 2.54, "Mn–Al": 2.63}, "neighbours": {"V1": "10 V (6 at 2.57 to 2.59 and 4 at 3.00 to 3.01 Å), 3 Mn (2 at 2.58 and 1 at 2.90 Å) and 1 Al at 2.98 Å", "V2": "4 Mn (2 at 2.53, 1 at 3.07 and 1 at 3.10 Å), 7 V (4 at 2.54 to 2.59 and 3 at 2.96 to 3.01 Å) and 3 Al (2 at 2.67 and 1 at 2.86 Å)", "V3": "3 Mn (2 at 2.56 and 1 at 2.91 Å) and 11 V (6 at 2.57 to 2.59 and 5 at 2.91 to 3.01 Å)", "Mn": "10 V (6 at 2.53 to 2.58 and 4 at 2.90 to 3.10 Å), 2 Al at 2.63 Å and 2 Mn at 3.01 Å", "Al": "4 Mn at 2.63 Å, 8 V (4 at 2.67, 2 at 2.86 and 2 at 2.98 Å) and 2 Al at 3.01 Å"}, "lowest_mixture_of_other_formulas": [{"formula": "V3Al", "space_group": "Fm-3m", "share_of_atoms": 0.444, "formation_energy_eV_per_atom": -0.278, "structure_is_from": "our own calculations"}, {"formula": "VMn", "space_group": "Pm-3m", "share_of_atoms": 0.444, "formation_energy_eV_per_atom": -0.224, "structure_is_from": "the Materials Project"}, {"formula": "V", "share_of_atoms": 0.111}], "energy_above_that_mixture_meV_per_atom": 77}, "structure": {"cell": {"a": 9.364, "b": 3.006, "c": 8.967, "beta": 108.85}, "sites": [["V", "4i", -0.0033, 0, 0.3315], ["V", "4i", 0.3229, 0, 0.113], ["V", "4i", 0.3359, 0, 0.4473], ["Mn", "4i", 0.3309, 0, 0.7704], ["Al", "2a", 0, 0, 0]], "relaxed_in": "r²SCAN", "before_relaxation": {"source": "a calculated one from the Alexandria database", "space_group": "C2/m", "cell": {"a": 9.385, "b": 2.92, "c": 8.962, "beta": 109.52}, "sites": [["V", "4i", 0.0042, 0, 0.326], ["V", "4i", 0.3193, 0, 0.1149], ["V", "4i", 0.3327, 0, 0.4399], ["Mn", "4i", 0.3287, 0, 0.7674], ["Al", "2a", 0, 0, 0]]}}, "run_times": {"relaxation_and_ground_state": ["The learned potential PET-OMat, first guess at the structure, which DFT may not use (9 atoms): 9 s on 4 vCPUs (Intel Xeon).", "r²SCAN single point, 3 runs (9 atoms): from 16 s (432 k-points, light settings) to 22 s (108 k-points, spin-polarised) on 4 vCPUs (AMD EPYC), summing to 55 s.", "r²SCAN single point, 75 runs: from 8 s (9 atoms, 648 k-points, light settings) to 44 s (18 atoms, 294 k-points, spin-polarised, light settings) on 16 vCPUs, summing to 26 min.", "r²SCAN relaxation, 6 runs (spin-polarised): from 26 s (9 atoms, 288 k-points, 8 steps) to 59 s (18 atoms, 225 k-points, 9 steps) on 16 vCPUs (AMD EPYC), summing to 4.4 min.", "r²SCAN single point, 3 runs (9 atoms, spin-polarised, light settings): from 46 s (512 k-points) to 2.2 min (432 k-points) on 16 vCPUs (AMD EPYC), summing to 3.9 min.", "r²SCAN single point (9 atoms, 108 k-points, spin-polarised): 3.0 min on 4 vCPUs (AMD EPYC).", "r²SCAN single point with band energies (18 atoms, 480 k-points, bands at 261 k-points, spin-polarised): 79 s on 16 vCPUs (AMD EPYC).", "Together these used 9.7 vCPU-hours."]}}